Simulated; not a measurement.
{"formula": "SrAs", "space_group": "Pbca", "property": "orbital make-up of the electronic states", "method": {"name": "r²SCAN+rVV10, with Löwdin's projections of the states", "program": "our DFT code", "known_error": "In our tests on 61 crystals, our DFT code and VASP agreed within 0.05 eV on a centre and 1 point on a share nine times in ten, but another choice of orbitals often changes a share by 10 to 60% of itself, and typically moves a centre by 0.1 eV, or by 0.3 for an early metal's d and 0.7 for a metal's p."}, "notes": ["Our DFT code projects the states on free atoms' orbitals, made orthogonal by Löwdin's method, and our own script averages over energy, so counts and shares are approximate.", "A shell's centre is the mean energy of the middle 80% of its filled states, over all its element's atoms, and its marks are the means around their 10% and 90% points. Its count includes its share of the bonds, so a formally empty shell has one too.", "Energies are from the valence-band top, and states are counted down to −17 eV. A shell may have gaps between its marks, so its centre is a mean and needn't be a level. Weight in a distant band can pull a mark far out, and the centre too.", "The shares of the highest filled and the lowest empty state are means over any states that are degenerate with them. Those within 0.3 eV can differ, since a flatter band nearby can outweigh that state.", "The rest of the states lies in shells that aren't named, such as most elements' outer s, or in no orbital, as between the atoms. Most metals' empty p shells aren't projected on, so their neighbours' counts and shares take in part of that weight.", "The empty d shell of Sr is projected on for the shares, and not for the counts.", "The d shell of Sr is wide enough to take in part of the neighbours' states, so its weight in the filled states can be too high."], "caution": "The crystal's structure or ground state is in some doubt; see the notes after the results.", "structure": {"cell": {"a": 5.923, "b": 8.264, "c": 9.838}, "sites": [["Sr", "8c", 0.1257, 0.1892, 0.1185], ["As", "8c", 0.1295, 0.0263, 0.402]], "relaxed_in": "r²SCAN+rVV10", "starting_structure": "a calculated one from the Alexandria database"}, "values": {"filled_shells": {"As 4s": {"electrons_per_atom": 1.7, "centre_eV": -10.06, "lower_mark_eV": -11.5, "upper_mark_eV": -7.9}, "As 4p": {"electrons_per_atom": 4.4, "centre_eV": -1.99, "lower_mark_eV": -3.7, "upper_mark_eV": -0.6}}, "shares_within_0.3_eV_of_the_valence_band_top_percent": {"As 4p": 70, "Sr 4d": 27, "the rest": 2}, "shares_within_0.3_eV_of_the_conduction_band_bottom_percent": {"Sr 4d": 47, "As 4p": 27, "As 4s": 8, "the rest": 17}, "shares_of_the_highest_filled_state_percent": {"As 4p": 71, "Sr 4d": 27, "the rest": 2}, "shares_of_the_lowest_empty_state_percent": {"Sr 4d": 42, "As 4p": 23, "As 4s": 12, "the rest": 23}}, "ground_state": {"method": "r²SCAN+rVV10", "program": "our DFT code", "energy_above_hull_meV_per_atom": 81, "magnetic_order": "none"}, "notes_on_the_results": {"notes": ["The remaining notes are on the crystal's structure and ground state.", "The crystal lies 81 meV per atom above another structure of this formula, one from the Materials Project in space group P-62m.", "At its size, the gap in r²SCAN+rVV10 is typically 20 to 40% too narrow, by our tests, and can be under half the real one."]}, "run_times": {"this_property": ["Our DFT code, r²SCAN+rVV10 single point with density of states, 2 runs (16 atoms, 60 k-points, 420-point k-mesh for the density of states): 23 to 61 s each on 16 vCPUs.", "Of these, the runs added for the analysis of the shells (methods run: r²SCAN+rVV10) used 16 vCPU-minutes.", "Of these, the runs added for the analysis of the band edges (methods run: r²SCAN+rVV10) used 6.1 vCPU-minutes.", "A calculation may also rest on runs that weren't added for it."]}}